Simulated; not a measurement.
{"material": "amorphous SiO₂/largely crystalline HfO₂ with an oxide layer of 75% Zr and 25% B", "family": "dipole layers between amorphous silica and largely crystalline hafnia", "design": {"dopant": "B", "codopant": "Zr", "share": 75}, "added_cations_1e14_per_cm2": {"B": 1.81, "Zr": 5.44}, "method": "Learned potentials made this structure. NEP89 quenched the two films, and PET-MAD relaxed them, and then, with every mass set to 25 u, melted the middle of the stack at 5000 K, held it at 3200 K for 4.5 ps, cooled it to 1400 K in 9 ps and then to 100 K, and relaxed it. r²SCAN at 500 eV (PAW, Γ point, dipole correction) then relaxed it for up to 12 steps, towards 0.12 eV/Å. Atoms tagged 0 stayed where the potentials put them, and those tagged 2 moved as one body. The undoped stacks' and crystalline oxides' values were calculated beforehand in the DFT code, with the same PAW files. A threshold shift is the vacuum step of a blank, which is the same stack with a layer of HfO₂, less this stack's.", "check_against_measurements": "This method missed its check: for six elements, differences between mean shifts were 0.32 V off, where 0.25 was allowed and predicting no change gives 0.44. That supports a large change's direction, and not its size. The other quantities are unchecked. No measured shift was compared for B. No measured shift was compared for Zr.", "limits": "There is no silicon channel, gate metal or fixed charge, and the layer was put at the interface by hand. The potentials have no explicit long-range electrostatics. PET-MAD's energies favour large dipoles more than r²SCAN's do, so it probably exaggerates differences between layers. The slab's free faces can set its gap. The melt's height is fixed by an assumed volume for each oxide, which the added thickness mostly repeats.", "note": "This is one small glass. Its step scatters from glass to glass by 0.6 to 1.2 V, depending on the layer, so only the mean of many is a prediction. A state's shares are as the DFT code divides it among the atoms, and another division would give other shares.", "zero_of_the_shifts": "The blank only adds HfO₂ to HfO₂, which should shift nothing, yet its vacuum step lies 0.26 ± 0.05 V from that of the stack with no layer, for an unknown cause. So the zero of these shifts is unsure by about that much, and those from the blank were mostly more negative than the measured ones. This layer's mean shift is negative from the blank and positive from the stack with no layer, so the calculation doesn't show which way it moves a threshold.", "threshold_shift_of_all_cells_V": {"mean": -0.106, "standard_error": 0.074, "cells": 128, "mean_from_the_stack_with_no_layer": 0.158}, "r2SCAN": {"vacuum_step_hafnia_less_silica_eV": -1.962, "slab_gap_eV": 4.254, "highest_filled_state_shares": {"O": 0.95, "Si": 0.01, "Hf": 0.02, "Zr": 0.01, "B": 0.01}, "lowest_empty_state_shares": {"O": 0.39, "Si": 0.0, "Hf": 0.6, "Zr": 0.01, "B": 0.0}, "threshold_shift_V": 0.336, "largest_force_left_eV_per_angstrom": 0.068, "dopants": {"B": {"effective_coordination_number": 2.93, "oxygen_bond_angstrom": 1.367, "share_of_its_oxygens_on_Si": 0.0, "share_of_its_oxygens_on_Hf": 0.83}, "Zr": {"effective_coordination_number": 5.01, "oxygen_bond_angstrom": 2.061, "share_of_its_oxygens_on_Si": 0.33, "share_of_its_oxygens_on_Hf": 0.62}}, "Si_O_Si_bridges": 41, "oxygens_on_one_Si": 14, "O_O_bonds": 0}, "structure_from_the_learned_potentials": {"cell_angstrom": [10.5, 10.5, 29.0], "elements": "O Si O O O O O O O O O O O Si Si Si O O Si Si O O O O Si Si O Si Si O Si O Si O O O O Si O Si Si O O O Si O O O O O Si O O O O O O O Si O Si O Si O O Si Si Si Si O O O O Hf O O O Hf O O O Hf O O Hf O O Hf Hf O O Hf O O O O Hf O O O O Hf Hf O Hf O Hf Hf O Hf O O O Hf O O Hf O O Hf O O O Hf Hf O Hf O O O O Hf Hf O O Hf O O O O O Hf O O O O O O Zr B O O O Zr O O O O O Zr O Zr O Zr Zr B O", "tags": "10011000111011110011001000001110011011000111110101101001111000011100110012112122211122112221111112212122222121121222112122112111221221122111222111111111111111111111111", "positions_angstrom": [[8.236, 0.089, 11.29], [8.002, 7.991, 6.053], [7.133, 3.147, 7.424], [7.867, 6.581, 9.489], [0.622, 4.346, 9.62], [8.863, 3.274, 5.516], [6.727, 7.056, 5.666], [1.797, 2.548, 8.503], [8.093, 8.134, 12.401], [1.567, 5.8, 13.31], [1.83, 6.448, 10.661], [3.029, 1.208, 6.589], [10.246, 7.005, 12.03], [6.83, 0.754, 10.958], [7.967, 4.435, 14.342], [1.343, 6.841, 12.128], [7.755, 9.486, 5.391], [6.931, 1.698, 5.167], [4.543, 4.638, 11.238], [3.094, 9.361, 12.148], [6.109, 5.636, 7.799], [7.339, 0.576, 7.527], [6.734, 3.614, 13.72], [2.779, 5.827, 8.404], [5.842, 5.8, 6.212], [6.678, 1.872, 8.294], [9.803, 2.257, 7.972], [6.895, 0.259, 5.969], [4.775, 9.205, 9.555], [0.056, 9.957, 19.896], [9.034, 6.986, 13.082], [10.271, 7.116, 8.184], [10.006, 3.238, 6.653], [2.374, 0.316, 12.303], [5.292, 3.226, 11.479], [5.298, 10.439, 5.971], [5.577, 5.554, 10.406], [5.718, 2.663, 12.914], [10.113, 4.796, 7.099], [2.876, 5.554, 6.805], [8.895, 7.682, 8.842], [7.084, 1.934, 9.853], [8.622, 10.419, 15.595], [5.83, 10.223, 10.244], [9.031, 9.22, 11.565], [5.998, 9.966, 18.462], [8.03, 8.326, 7.638], [3.203, 4.268, 10.406], [1.516, 6.285, 6.22], [4.216, 9.458, 13.308], [1.926, 0.241, 17.289], [4.183, 9.732, 8.136], [6.332, 1.229, 12.449], [0.881, 2.665, 6.004], [4.234, 6.1, 6.081], [9.345, 8.682, 10.048], [2.047, 8.217, 12.53], [3.602, 9.05, 10.649], [2.046, 5.17, 9.716], [3.01, 3.944, 6.611], [10.464, 6.344, 6.76], [6.355, 4.455, 5.397], [4.367, 0.51, 7.174], [8.493, 5.475, 13.204], [0.105, 1.908, 10.577], [6.266, 6.397, 9.226], [2.219, 2.569, 6.923], [7.271, 3.165, 5.811], [0.364, 2.74, 9.234], [5.52, 7.827, 9.217], [9.401, 7.14, 5.754], [5.075, 1.674, 8.077], [8.941, 6.297, 18.536], [9.134, 10.048, 23.405], [3.596, 7.478, 20.154], [0.722, 4.661, 19.826], [5.634, 8.584, 22.012], [9.228, 1.025, 19.623], [2.134, 0.807, 21.825], [2.135, 3.332, 22.013], [7.385, 0.841, 23.781], [9.4, 4.381, 19.024], [3.955, 2.2, 20.251], [0.685, 7.61, 20.095], [7.383, 7.466, 22.302], [3.882, 6.092, 23.773], [1.61, 3.32, 17.666], [2.089, 9.549, 19.945], [2.134, 10.049, 23.406], [3.885, 8.9, 23.833], [9.132, 0.802, 21.822], [5.402, 8.187, 19.342], [8.514, 10.076, 18.408], [7.354, 1.545, 20.215], [5.722, 10.32, 15.509], [9.309, 2.487, 18.091], [4.199, 0.454, 14.587], [3.884, 0.842, 23.776], [2.134, 8.582, 22.014], [4.717, 8.009, 17.369], [5.635, 6.058, 21.82], [2.101, 2.918, 19.516], [3.884, 2.217, 22.306], [9.134, 3.327, 22.017], [5.634, 4.801, 23.402], [7.381, 3.652, 23.832], [3.883, 7.468, 22.303], [9.28, 1.799, 16.08], [7.383, 8.9, 23.828], [5.62, 4.306, 19.384], [2.026, 6.466, 17.696], [0.385, 3.649, 23.832], [5.572, 2.367, 18.336], [5.635, 10.05, 23.405], [9.136, 8.579, 22.014], [0.381, 6.09, 23.782], [9.318, 8.32, 19.192], [7.37, 8.043, 20.06], [9.138, 6.051, 21.821], [2.126, 6.104, 19.624], [2.128, 6.056, 21.823], [3.885, 3.651, 23.831], [0.017, 1.111, 14.357], [2.913, 7.643, 16.474], [0.384, 7.462, 22.307], [7.568, 5.492, 15.548], [5.454, 0.888, 19.758], [4.149, 6.221, 15.605], [0.385, 8.898, 23.833], [7.384, 6.093, 23.773], [4.12, 9.852, 20.084], [2.134, 4.8, 23.405], [7.383, 2.214, 22.307], [10.323, 4.802, 17.045], [7.538, 4.218, 19.778], [0.384, 2.214, 22.306], [5.634, 3.334, 22.011], [2.218, 9.202, 17.9], [1.726, 2.948, 12.988], [0.307, 2.212, 20.238], [5.637, 0.808, 21.824], [9.134, 4.799, 23.405], [0.382, 0.839, 23.777], [3.479, 4.573, 19.557], [9.513, 7.553, 14.567], [0.417, 0.464, 16.747], [2.167, 0.93, 18.769], [2.997, 0.61, 16.141], [7.105, 9.745, 16.761], [6.356, 2.802, 17.272], [9.055, 3.388, 14.896], [1.753, 4.461, 15.644], [7.318, 7.73, 16.686], [9.236, 6.603, 16.5], [9.964, 8.256, 17.206], [10.204, 9.739, 12.612], [6.097, 4.187, 17.239], [5.677, 6.175, 18.728], [7.196, 2.022, 16.575], [0.719, 1.368, 12.436], [4.186, 5.139, 12.722], [2.711, 4.354, 13.898], [1.677, 8.726, 15.291], [5.819, 6.229, 16.639], [10.444, 9.584, 14.875], [1.1, 4.232, 16.782], [4.474, 2.364, 13.944]]}, "structure_after_r2SCAN": {"cell_angstrom": [10.5, 10.5, 29.0], "elements": "O Si O O O O O O O O O O O Si Si Si O O Si Si O O O O Si Si O Si Si O Si O Si O O O O Si O Si Si O O O Si O O O O O Si O O O O O O O Si O Si O Si O O Si Si Si Si O O O O Hf O O O Hf O O O Hf O O Hf O O Hf Hf O O Hf O O O O Hf O O O O Hf Hf O Hf O Hf Hf O Hf O O O Hf O O Hf O O Hf O O O Hf Hf O Hf O O O O Hf Hf O O Hf O O O O O Hf O O O O O O Zr B O O O Zr O O O O O Zr O Zr O Zr Zr B O", "tags": "10011000111011110011001000001110011011000111110101101001111000011100110012112122211122112221111112212122222121121222112122112111221221122111222111111111111111111111111", "positions_angstrom": [[8.191, 0.101, 11.33], [8.002, 7.991, 6.053], [7.133, 3.147, 7.424], [7.86, 6.602, 9.505], [0.601, 4.32, 9.615], [8.863, 3.274, 5.516], [6.727, 7.056, 5.666], [1.797, 2.548, 8.503], [8.042, 8.037, 12.215], [1.668, 6.005, 13.441], [1.939, 6.275, 10.737], [3.029, 1.208, 6.589], [10.194, 6.706, 11.9], [6.773, 0.696, 10.925], [7.805, 4.282, 14.085], [1.292, 6.789, 12.093], [7.755, 9.486, 5.391], [6.931, 1.698, 5.167], [4.532, 4.499, 11.091], [3.011, 9.275, 12.112], [6.109, 5.636, 7.799], [7.339, 0.576, 7.527], [6.52, 3.501, 13.564], [2.779, 5.827, 8.404], [5.842, 5.8, 6.212], [6.678, 1.872, 8.294], [9.803, 2.257, 7.972], [6.895, 0.259, 5.969], [4.755, 9.157, 9.532], [-0.155, 9.688, 19.587], [8.918, 6.826, 12.86], [10.271, 7.116, 8.184], [10.006, 3.238, 6.653], [2.479, 0.302, 12.509], [5.149, 3.033, 11.357], [5.298, 10.439, 5.971], [5.662, 5.384, 10.362], [5.516, 2.509, 12.816], [10.113, 4.796, 7.099], [2.876, 5.554, 6.805], [8.895, 7.682, 8.842], [7.061, 1.904, 9.861], [8.432, 10.297, 15.312], [5.894, 10.109, 10.157], [8.965, 9.211, 11.504], [5.764, 9.689, 18.123], [8.03, 8.326, 7.638], [3.236, 4.127, 10.209], [1.516, 6.285, 6.22], [4.075, 9.098, 13.306], [1.715, -0.014, 17.032], [4.183, 9.732, 8.136], [6.13, 1.06, 12.398], [0.881, 2.665, 6.004], [4.234, 6.1, 6.081], [9.354, 8.722, 10.003], [1.765, 8.303, 12.235], [3.56, 9.137, 10.611], [2.059, 5.087, 9.676], [3.01, 3.944, 6.611], [10.464, 6.344, 6.76], [6.355, 4.455, 5.397], [4.367, 0.51, 7.174], [8.249, 5.365, 12.955], [0.122, 1.842, 10.544], [6.267, 6.351, 9.237], [2.219, 2.569, 6.923], [7.271, 3.165, 5.811], [0.357, 2.718, 9.222], [5.413, 7.721, 9.27], [9.401, 7.14, 5.754], [5.075, 1.674, 8.077], [8.754, 6.054, 18.266], [8.909, 9.742, 23.066], [3.356, 7.214, 19.81], [0.512, 4.396, 19.521], [5.408, 8.278, 21.672], [9.013, 0.756, 19.291], [1.908, 0.501, 21.486], [1.909, 3.026, 21.674], [7.159, 0.535, 23.441], [9.171, 4.129, 18.759], [3.762, 1.953, 19.912], [0.457, 7.325, 19.781], [7.158, 7.16, 21.962], [3.657, 5.786, 23.433], [1.32, 2.992, 17.384], [1.887, 9.275, 19.649], [1.909, 9.743, 23.067], [3.66, 8.594, 23.493], [8.907, 0.496, 21.482], [5.178, 7.935, 19.006], [8.268, 9.815, 18.124], [7.134, 1.28, 19.887], [5.518, 10.236, 15.302], [9.069, 2.247, 17.821], [3.955, 0.308, 14.362], [3.659, 0.536, 23.437], [1.909, 8.276, 21.675], [4.465, 7.717, 17.014], [5.409, 5.752, 21.48], [1.88, 2.651, 19.216], [3.658, 1.911, 21.966], [8.908, 3.021, 21.677], [5.409, 4.495, 23.062], [7.156, 3.346, 23.492], [3.657, 7.162, 21.964], [9.097, 1.673, 15.789], [7.158, 8.594, 23.489], [5.368, 4.044, 19.041], [1.736, 6.232, 17.339], [0.16, 3.343, 23.492], [5.395, 2.104, 17.983], [5.41, 9.744, 23.066], [8.91, 8.273, 21.674], [0.156, 5.784, 23.442], [9.093, 8.075, 18.91], [7.129, 7.773, 19.742], [8.912, 5.745, 21.481], [1.891, 5.848, 19.262], [1.903, 5.75, 21.483], [3.659, 3.345, 23.492], [-0.059, 1.052, 14.224], [2.677, 7.38, 16.122], [0.158, 7.156, 21.967], [7.427, 5.265, 15.351], [5.246, 0.629, 19.405], [3.896, 5.856, 15.311], [0.159, 8.592, 23.493], [7.158, 5.787, 23.433], [3.917, 9.586, 19.777], [1.908, 4.494, 23.065], [7.157, 1.908, 21.967], [10.072, 4.512, 16.771], [7.284, 3.97, 19.44], [0.159, 1.908, 21.966], [5.408, 3.028, 21.671], [2.034, 8.94, 17.6], [1.681, 3.056, 12.8], [0.087, 1.941, 19.92], [5.411, 0.502, 21.485], [8.909, 4.493, 23.066], [0.156, 0.533, 23.437], [3.239, 4.318, 19.188], [9.374, 7.355, 14.362], [0.192, 0.206, 16.534], [1.961, 0.653, 18.518], [2.784, 0.452, 15.922], [6.922, 9.529, 16.428], [6.129, 2.61, 16.912], [8.928, 3.231, 14.53], [1.529, 4.181, 15.413], [7.101, 7.515, 16.402], [9.064, 6.372, 16.247], [9.749, 8.043, 16.948], [10.12, 9.628, 12.574], [5.762, 3.969, 16.891], [5.467, 5.927, 18.403], [7.029, 1.939, 16.199], [0.765, 1.423, 12.416], [4.145, 5.055, 12.542], [2.741, 4.401, 13.846], [1.511, 8.6, 15.04], [5.612, 5.997, 16.332], [10.272, 9.439, 14.69], [0.845, 3.936, 16.517], [4.278, 2.274, 13.851]]}, "run_times": ["melt and quench of 2 cells with the learned potential PET-MAD, 64 runs (167 atoms): 2,121 to 6,222 s each on 4 vCPUs (AMD EPYC, Intel Xeon).", "r²SCAN relaxation, 128 runs (167 atoms): 126 to 1,137 s each on 16 vCPUs (AMD EPYC, Intel Xeon).", "HSE06 single point, 4 runs (167 atoms): 639 to 1,405 s each on 16 vCPUs (AMD EPYC, Intel Xeon)."]}